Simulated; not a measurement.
{"formula": "Ca3YRh8", "space_group": "R3m", "property": "Bader charges", "method": {"name": "r²SCAN, with Bader's analysis of the density", "program": "our DFT code", "known_error": "In our tests on over 100 crystals, our DFT code's and VASP's mean charges of an element differed by 0.01 e in the median, and by about 0.3 e at most, in perchlorates, where our DFT code's match a calculation with all the electrons."}, "notes": ["A Bader charge is not an oxidation state: in a salt it's usually smaller, and in an alloy it also counts how the atoms share the space.", "Our own script averages the atoms' charges, and gives any maximum of the density on a bond between two like atoms of a non-metal or metalloid to those atoms.", "Electrons between the atoms, as in an electride, count as an atom's unless the density has a maximum there."], "values": {"mean_charges_e": {"Ca": 1.33, "Y": 1.71, "Rh": -0.71}, "mean_basin_volumes_Å3": {"Ca": 12.5, "Y": 14.8, "Rh": 19.8}}, "structure": {"cell": {"a": 5.306, "c": 25.948}, "sites": [["Ca", "3a", 0, 0, 0], ["Ca", "3a", 0, 0, 0.1237], ["Ca", "3a", 0, 0, 0.4966], ["Y", "3a", 0, 0, 0.6231], ["Rh", "3a", 0, 0, 0.3109], ["Rh", "3a", 0, 0, 0.8108], ["Rh", "9b", 0.1662, 0.8338, 0.8948], ["Rh", "9b", 0.1672, 0.8328, 0.3934]], "relaxed_in": "r²SCAN", "starting_structure": "a calculated one from the Alexandria database"}, "ground_state": {"method": "r²SCAN", "program": "our DFT code", "energy_above_hull_meV_per_atom": 0, "magnetic_order": "none"}, "run_times": {"this_property": ["Our DFT code, r²SCAN single point with Bader charges (12 atoms, 500 k-points): 55 s on 4 vCPUs (AMD EPYC)."]}}